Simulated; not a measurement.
{"pair": "Ga–Ge", "atomic_numbers": [31, 32], "series": ["Short-range repulsion between Ga and another atom", "Short-range repulsion between Ge and another atom"], "about": "The energy of two neutral atoms as they're pushed together, over that of the separate atoms in the same method. It sets how an ion scatters and slows in plasma etching, sputtering and implantation. Each value is that of the lowest electronic state found with the nuclei at rest. A real collision can be too fast to stay in that state, and can eject electrons, and in a solid the neighbours change the last few eV.", "method": "All-electron calculations in PySCF, spin-unrestricted, with scalar relativity (spin-free X2C), Gaussian nuclei, density fitting and no spin–orbit coupling. The basis is Dyall's uncontracted all-electron triple-zeta one, to which we added even-tempered diffuse functions, and d and f functions in its gaps. It has no counterpoise correction. Of the functionals, r²SCAN is the main one, and only ωB97M-V has a term for dispersion.", "search": "At each distance r²SCAN searched the spins and the numbers of filled σ, π, δ and φ orbitals, in the like double-zeta basis, with real orbitals and the symmetry C2v. It moved one electron at a time, tried the neighbouring distances' configurations and orbitals, and tried opposite spins on the two atoms. The other methods ranked up to twelve of its configurations within 2 eV of its lowest, in that basis. Its own lowest few and each of theirs were then run in the triple-zeta basis, where each method gives its lowest. They all start from r²SCAN's orbitals, so they can miss a state that it puts higher or lacks, as where Hartree–Fock would part the two spins further, or slide into another of the same symmetry. No solution's stability was tested, so one may be a saddle point, and too high. For each free atom, up to eight within 2 eV were run in every method. A d-block atom was also run from every high-spin filling of its s and d orbitals, and of their hybrids. Under about 100 eV, Hartree–Fock then made a like search of its own for the pair, and gives the lower of its two results. MP2 and CCSD(T) weren't run on that search's states.", "correlated_methods": "CCSD(T) is unrestricted MP2 in the triple-zeta basis, plus the difference between CCSD(T) and MP2 in the double-zeta one, without its highest empty orbitals. For the pair it's the lowest over the configurations that are lowest in r²SCAN, ωB97M-V or MP2. A run with an amplitude over 0.6 has broken down, and isn't counted, for the pair or for an atom. CCSD(T) also needs the same Hartree–Fock determinant in both bases. So under 100 eV it isn't given where a jump in the difference between their MP2 correlation energies suggests otherwise, as at about 0.2% of points. MP2 and CCSD(T) correlate the outer 27 of the 63 electrons, and are given only at distances where a gap still lies between those and the rest. In MP2 tests of four heavy pairs that freeze shallow shells, that raised the repulsion by up to 4% at 20 to 110 eV, and by up to 16% at a few eV.", "formulas": "ZBL, Kr–C and Molière aren't calculations of this pair. They're the general screened Coulomb formulas that simulators of sputtering and implantation use, with the last two on Firsov's screening length, as in SDTrimSP's manual (Mutzke et al., report IPP 2019-02).", "numerical_checks": "A sample of 89 pairs was searched again, about twice as widely. Atoms with open d shells are the hardest to search, and there is one such atom in 39 of those pairs, and two in 14. Of the sample's 1845 distances, the second search was over 0.05 eV lower at 5 (at worst by 0.08 eV, for Mg–La at 2.2 Å, or 4% of its energy of 2.11 eV), and the first at 4 (at worst by 0.12 eV, for Br–Zr at 2 Å, or 7.1% of its energy of -1.67 eV). At 24 test geometries of 12 pairs, a much finer grid, exact integrals on the same density, and dropping fewer nearly dependent functions each moved r²SCAN's repulsion by at most 0.004 eV, and at most 0.7%.", "lab_check": "This sort of pair hasn't been checked against measurements, which we have only for pairs of noble gases. Pairs of noble gases missed our check against 26 curves of 14 pairs, which were fitted to the scattering of fast beams between 1954 and 1974, and mostly come from one review (Leonas, Sov. Phys. Usp. 15, 266 (1973)). At the middles of those curves, from 0.4 to 78 eV, r²SCAN's closest approach is off by a mean 5.4% (the mark was 5%, the signed mean is +3.7% and the worst 13%), CCSD(T)'s by 5.4% and the ZBL formula's by 9.7%. In its changes between pairs, of a mean 0.61 Å, r²SCAN is off by 21% (the mark was a third), with the right sign in 219 of the 222 over 0.1 Å.", "free_atoms_in_r²SCAN": {"Ga": {"spin": 1, "highest_filled_level_eV": -3.18}, "Ge": {"spin": 2, "highest_filled_level_eV": -4.69}}, "energies_eV": [{"distance_Å": 0.25, "r²SCAN": 10109.6, "LDA": 10088.7, "PBE0": 10104.4, "ωB97M-V": 10109.6, "Hartree–Fock": 10113.1, "ZBL": 10346.2, "Kr–C": 10228.3, "Molière": 10231.1}, {"distance_Å": 0.3, "r²SCAN": 6670.6, "LDA": 6654.4, "PBE0": 6667.8, "ωB97M-V": 6672.0, "Hartree–Fock": 6678.0, "ZBL": 6706.5, "Kr–C": 6679.8, "Molière": 6917.7}, {"distance_Å": 0.35, "r²SCAN": 4404.9, "LDA": 4392.9, "PBE0": 4401.8, "ωB97M-V": 4405.5, "Hartree–Fock": 4405.3, "ZBL": 4537.8, "Kr–C": 4542.7, "Molière": 4895.0}, {"distance_Å": 0.4, "r²SCAN": 3006.8, "LDA": 2997.7, "PBE0": 3004.7, "ωB97M-V": 3007.7, "Hartree–Fock": 3006.2, "ZBL": 3175.0, "Kr–C": 3186.4, "Molière": 3576.6}, {"distance_Å": 0.45, "r²SCAN": 2139.5, "LDA": 2132.5, "PBE0": 2138.5, "ωB97M-V": 2141.6, "Hartree–Fock": 2140.3, "ZBL": 2282.2, "Kr–C": 2291.1, "Molière": 2674.3}, {"distance_Å": 0.5, "r²SCAN": 1564.4, "LDA": 1557.1, "PBE0": 1564.7, "ωB97M-V": 1566.9, "Hartree–Fock": 1572.6, "ZBL": 1677.0, "Kr–C": 1681.6, "Molière": 2034.2}, {"distance_Å": 0.6, "r²SCAN": 865.6, "LDA": 860.3, "PBE0": 865.5, "ωB97M-V": 867.3, "Hartree–Fock": 869.2, "ZBL": 953.7, "Kr–C": 952.1, "Molière": 1220.1}, {"distance_Å": 0.7, "r²SCAN": 505.8, "LDA": 502.3, "PBE0": 506.1, "ωB97M-V": 507.2, "Hartree–Fock": 508.6, "MP2": 507.4, "CCSD(T)": 507.5, "ZBL": 571.4, "Kr–C": 567.7, "Molière": 756.4}, {"distance_Å": 0.8, "r²SCAN": 295.9, "LDA": 292.9, "PBE0": 296.8, "ωB97M-V": 297.5, "Hartree–Fock": 300.5, "MP2": 296.6, "CCSD(T)": 297.3, "ZBL": 355.9, "Kr–C": 352.0, "Molière": 479.5}, {"distance_Å": 0.9, "r²SCAN": 170.9, "LDA": 168.9, "PBE0": 171.7, "ωB97M-V": 172.2, "Hartree–Fock": 173.3, "MP2": 170.6, "CCSD(T)": 171.1, "ZBL": 228.5, "Kr–C": 224.7, "Molière": 309.1}, {"distance_Å": 1.0, "r²SCAN": 102.1, "LDA": 100.4, "PBE0": 102.8, "ωB97M-V": 103.2, "Hartree–Fock": 104.3, "MP2": 101.8, "CCSD(T)": 102.2, "ZBL": 150.3, "Kr–C": 146.7, "Molière": 201.8}, {"distance_Å": 1.1, "r²SCAN": 62.68, "LDA": 61.2, "PBE0": 63.43, "ωB97M-V": 63.74, "Hartree–Fock": 65.28, "MP2": 62.5, "CCSD(T)": 63.0, "ZBL": 101.0, "Kr–C": 97.47, "Molière": 133.0}, {"distance_Å": 1.2, "r²SCAN": 39.23, "LDA": 37.89, "PBE0": 39.94, "ωB97M-V": 40.21, "Hartree–Fock": 42.0, "MP2": 39.16, "CCSD(T)": 39.66, "ZBL": 69.09, "Kr–C": 65.62, "Molière": 88.47}, {"distance_Å": 1.3, "r²SCAN": 24.68, "LDA": 23.43, "PBE0": 25.34, "ωB97M-V": 25.58, "Hartree–Fock": 27.56, "MP2": 24.69, "CCSD(T)": 25.17, "ZBL": 48.08, "Kr–C": 44.64, "Molière": 59.24}, {"distance_Å": 1.4, "r²SCAN": 15.35, "LDA": 14.18, "PBE0": 15.95, "ωB97M-V": 16.18, "Hartree–Fock": 18.25, "MP2": 15.54, "CCSD(T)": 15.87, "ZBL": 33.97, "Kr–C": 30.62, "Molière": 39.9}, {"distance_Å": 1.5, "r²SCAN": 9.238, "LDA": 8.145, "PBE0": 9.777, "ωB97M-V": 10.01, "Hartree–Fock": 12.06, "MP2": 9.302, "CCSD(T)": 9.723, "ZBL": 24.34, "Kr–C": 21.15, "Molière": 27.02}, {"distance_Å": 1.6, "r²SCAN": 5.203, "LDA": 4.184, "PBE0": 5.683, "ωB97M-V": 5.916, "Hartree–Fock": 7.876, "MP2": 5.273, "CCSD(T)": 5.653, "ZBL": 17.67, "Kr–C": 14.69, "Molière": 18.37}, {"distance_Å": 1.8, "r²SCAN": 0.812, "LDA": -0.072, "PBE0": 1.188, "ωB97M-V": 1.429, "Hartree–Fock": 2.768, "MP2": 0.896, "CCSD(T)": 1.172, "ZBL": 9.64, "Kr–C": 7.182, "Molière": 8.594}, {"distance_Å": 2.0, "r²SCAN": -1.331, "LDA": -1.873, "PBE0": -1.072, "ωB97M-V": -0.804, "Hartree–Fock": 0.16, "MP2": -1.16, "CCSD(T)": -0.955, "ZBL": 5.469, "Kr–C": 3.561, "Molière": 4.07}, {"distance_Å": 2.2, "r²SCAN": -2.285, "LDA": -2.757, "PBE0": -2.077, "ωB97M-V": -1.795, "Hartree–Fock": -0.987, "MP2": -2.092, "CCSD(T)": -1.946, "ZBL": 3.203, "Kr–C": 1.784, "Molière": 1.947}], "closest_approach": {"about": "The turning point of a head-on collision with that energy in the centre-of-mass frame, by interpolating each method's energies.", "values": [{"energy_eV": 1, "distance_Å": {"r²SCAN": 1.788, "LDA": 1.731, "PBE0": 1.812, "ωB97M-V": 1.829, "Hartree–Fock": 1.917, "MP2": 1.793, "CCSD(T)": 1.812, "ZBL": 2.668, "Kr–C": 2.37, "Molière": 2.383}, "formulas'_errors_in_%_of_r²SCAN's_distance": {"ZBL": 49.2, "Kr–C": 32.6, "Molière": 33.3}, "of_the_methods_but_Hartree–Fock": {"spread_in_%_of_r²SCAN's_distance": 5.5, "against_ZBL": "all stop the atoms closer together"}}, {"energy_eV": 3, "distance_Å": {"r²SCAN": 1.681, "LDA": 1.641, "PBE0": 1.701, "ωB97M-V": 1.712, "Hartree–Fock": 1.787, "MP2": 1.684, "CCSD(T)": 1.699, "ZBL": 2.225, "Kr–C": 2.049, "Molière": 2.082}, "formulas'_errors_in_%_of_r²SCAN's_distance": {"ZBL": 32.3, "Kr–C": 21.9, "Molière": 23.9}, "of_the_methods_but_Hartree–Fock": {"spread_in_%_of_r²SCAN's_distance": 4.2, "against_ZBL": "all stop the atoms closer together"}}, {"energy_eV": 10, "distance_Å": {"r²SCAN": 1.485, "LDA": 1.464, "PBE0": 1.496, "ωB97M-V": 1.5, "Hartree–Fock": 1.545, "MP2": 1.486, "CCSD(T)": 1.494, "ZBL": 1.788, "Kr–C": 1.707, "Molière": 1.76}, "formulas'_errors_in_%_of_r²SCAN's_distance": {"ZBL": 20.4, "Kr–C": 14.9, "Molière": 18.5}, "of_the_methods_but_Hartree–Fock": {"spread_in_%_of_r²SCAN's_distance": 2.4, "against_ZBL": "all stop the atoms closer together"}}, {"energy_eV": 30, "distance_Å": {"r²SCAN": 1.258, "LDA": 1.249, "PBE0": 1.263, "ωB97M-V": 1.265, "Hartree–Fock": 1.28, "MP2": 1.258, "CCSD(T)": 1.261, "ZBL": 1.437, "Kr–C": 1.406, "Molière": 1.473}, "formulas'_errors_in_%_of_r²SCAN's_distance": {"ZBL": 14.2, "Kr–C": 11.7, "Molière": 17.1}, "of_the_methods_but_Hartree–Fock": {"spread_in_%_of_r²SCAN's_distance": 1.3, "against_ZBL": "all stop the atoms closer together"}}, {"energy_eV": 100, "distance_Å": {"r²SCAN": 1.004, "LDA": 1.001, "PBE0": 1.006, "ωB97M-V": 1.006, "Hartree–Fock": 1.009, "MP2": 1.004, "CCSD(T)": 1.004, "ZBL": 1.102, "Kr–C": 1.094, "Molière": 1.17}, "formulas'_errors_in_%_of_r²SCAN's_distance": {"ZBL": 9.8, "Kr–C": 8.9, "Molière": 16.5}, "of_the_methods_but_Hartree–Fock": {"spread_in_%_of_r²SCAN's_distance": 0.6, "against_ZBL": "all stop the atoms closer together"}}, {"energy_eV": 300, "distance_Å": {"r²SCAN": 0.797, "LDA": 0.796, "PBE0": 0.798, "ωB97M-V": 0.798, "Hartree–Fock": 0.8, "MP2": 0.798, "CCSD(T)": 0.798, "ZBL": 0.838, "Kr–C": 0.835, "Molière": 0.907}, "formulas'_errors_in_%_of_r²SCAN's_distance": {"ZBL": 5.1, "Kr–C": 4.7, "Molière": 13.7}, "of_the_methods_but_Hartree–Fock": {"spread_in_%_of_r²SCAN's_distance": 0.4, "against_ZBL": "all stop the atoms closer together"}}, {"energy_eV": 1000, "distance_Å": {"r²SCAN": 0.575, "LDA": 0.574, "PBE0": 0.575, "ωB97M-V": 0.575, "Hartree–Fock": 0.575, "ZBL": 0.591, "Kr–C": 0.591, "Molière": 0.641}, "formulas'_errors_in_%_of_r²SCAN's_distance": {"ZBL": 2.9, "Kr–C": 2.8, "Molière": 11.5}, "of_the_methods_but_Hartree–Fock": {"spread_in_%_of_r²SCAN's_distance": 0.2, "against_ZBL": "all stop the atoms closer together"}}, {"energy_eV": 3000, "distance_Å": {"r²SCAN": 0.4003, "LDA": 0.3999, "PBE0": 0.4002, "ωB97M-V": 0.4004, "Hartree–Fock": 0.4003, "ZBL": 0.4083, "Kr–C": 0.4089, "Molière": 0.4298}, "formulas'_errors_in_%_of_r²SCAN's_distance": {"ZBL": 2.0, "Kr–C": 2.1, "Molière": 7.4}, "of_the_methods_but_Hartree–Fock": {"spread_in_%_of_r²SCAN's_distance": 0.1, "against_ZBL": "all stop the atoms closer together"}}]}, "momentum_transfer_cross_section": {"about": "The classical scattering integral of 1 − cos θ over the impact area, at that energy in the centre-of-mass frame, by our own quadrature. A calculated curve counts only where it's positive, so the pair's attraction is left out. The nuclear stopping is the energy that the moving atom loses to one at rest, integrated over the impact area, and so is that area times half its loss in a head-on collision. It's for the elements' mean masses, and leaves out electronic stopping.", "values": [{"energy_eV": 100, "area_Å²": {"r²SCAN": 3.66, "LDA": 3.63, "PBE0": 3.67, "ωB97M-V": 3.68, "Hartree–Fock": 3.71, "MP2": 3.65, "CCSD(T)": 3.66, "ZBL": 4.49, "Kr–C": 4.39, "Molière": 4.96}, "formulas'_errors_in_%_of_r²SCAN's_area": {"ZBL": 22.6, "Kr–C": 20.1, "Molière": 35.4}, "nuclear_stopping": {"Ga on Ge": {"energy_in_the_laboratory_eV": 196, "eV_Å²": {"r²SCAN": 358.0, "ZBL": 439.0}}, "Ge on Ga": {"energy_in_the_laboratory_eV": 204, "eV_Å²": {"r²SCAN": 373.0, "ZBL": 458.0}}}}, {"energy_eV": 300, "area_Å²": {"r²SCAN": 2.34, "LDA": 2.33, "PBE0": 2.34, "ωB97M-V": 2.34, "Hartree–Fock": 2.34, "MP2": 2.33, "CCSD(T)": 2.34, "ZBL": 2.66, "Kr–C": 2.65, "Molière": 3.09}, "formulas'_errors_in_%_of_r²SCAN's_area": {"ZBL": 14.1, "Kr–C": 13.3, "Molière": 32.3}, "nuclear_stopping": {"Ga on Ge": {"energy_in_the_laboratory_eV": 588, "eV_Å²": {"r²SCAN": 686.0, "ZBL": 783.0}}, "Ge on Ga": {"energy_in_the_laboratory_eV": 613, "eV_Å²": {"r²SCAN": 715.0, "ZBL": 816.0}}}}, {"energy_eV": 1000, "area_Å²": {"r²SCAN": 1.3, "LDA": 1.29, "PBE0": 1.3, "ωB97M-V": 1.3, "Hartree–Fock": 1.3, "ZBL": 1.38, "Kr–C": 1.38, "Molière": 1.64}, "formulas'_errors_in_%_of_r²SCAN's_area": {"ZBL": 6.5, "Kr–C": 6.3, "Molière": 26.2}, "nuclear_stopping": {"Ga on Ge": {"energy_in_the_laboratory_eV": 1960, "eV_Å²": {"r²SCAN": 1270.0, "ZBL": 1350.0}}, "Ge on Ga": {"energy_in_the_laboratory_eV": 2042, "eV_Å²": {"r²SCAN": 1320.0, "ZBL": 1410.0}}}}, {"energy_eV": 3000, "area_Å²": {"r²SCAN": 0.662, "LDA": 0.66, "PBE0": 0.662, "ωB97M-V": 0.662, "Hartree–Fock": 0.663, "ZBL": 0.691, "Kr–C": 0.692, "Molière": 0.794}, "formulas'_errors_in_%_of_r²SCAN's_area": {"ZBL": 4.4, "Kr–C": 4.6, "Molière": 19.9}, "nuclear_stopping": {"Ga on Ge": {"energy_in_the_laboratory_eV": 5880, "eV_Å²": {"r²SCAN": 1950.0, "ZBL": 2030.0}}, "Ge on Ga": {"energy_in_the_laboratory_eV": 6125, "eV_Å²": {"r²SCAN": 2030.0, "ZBL": 2110.0}}}}]}, "electronic_states": {"about": "In r²SCAN. The screening is the energy as a share of the bare nuclei's repulsion. The spin is the excess of electrons with one spin over those with the other, or 2S. Where S² is well over S(S + 1), the determinant mixes several spin states, and its spin needn't be the true ground state's. Other methods' spins are given where their lowest configuration's differs. A dipole is positive if the second atom's end is. The next configuration's energy is over the lowest's, and is given only where one that was run lies within 1 eV. It has to differ in its numbers of σ, π, δ or φ electrons, or of doubly filled orbitals.", "values": [{"distance_Å": 0.25, "screening": 0.177, "electrons": "26 σ, 25 π, 12 δ", "spin": 1, "S²": 0.75, "highest_filled_level_eV": -1.1, "dipole_D": 3.19, "next_configuration_eV": 0.02, "starts_tried": 8}, {"distance_Å": 0.3, "screening": 0.14, "electrons": "26 σ, 25 π, 12 δ", "spin": 1, "S²": 0.75, "highest_filled_level_eV": -1.09, "dipole_D": 1.52, "next_configuration_eV": 0.63, "starts_tried": 7}, {"distance_Å": 0.35, "screening": 0.108, "electrons": "28 σ, 24 π, 11 δ", "spin": 1, "S²": 0.75, "highest_filled_level_eV": -5.22, "dipole_D": 0.15, "next_configuration_eV": 0.89, "starts_tried": 9}, {"distance_Å": 0.4, "screening": 0.0842, "electrons": "28 σ, 24 π, 11 δ", "spin": 1, "S²": 0.75, "highest_filled_level_eV": -4.06, "dipole_D": 0.22, "starts_tried": 17}, {"distance_Å": 0.45, "screening": 0.0674, "electrons": "27 σ, 26 π, 10 δ", "spin": 5, "S²": 8.75, "highest_filled_level_eV": -4.05, "dipole_D": 0.76, "next_configuration_eV": 0.96, "starts_tried": 21}, {"distance_Å": 0.5, "screening": 0.0548, "electrons": "27 σ, 28 π, 8 δ", "spin": 1, "S²": 0.76, "highest_filled_level_eV": -2.79, "dipole_D": 0.74, "starts_tried": 10}, {"distance_Å": 0.6, "screening": 0.0364, "electrons": "27 σ, 28 π, 8 δ", "spin": 1, "S²": 0.75, "highest_filled_level_eV": -2.05, "dipole_D": 0.08, "starts_tried": 9}, {"distance_Å": 0.7, "screening": 0.0248, "electrons": "27 σ, 28 π, 8 δ", "spin": 1, "S²": 0.75, "highest_filled_level_eV": -2.05, "dipole_D": 0.16, "starts_tried": 9}, {"distance_Å": 0.8, "screening": 0.0166, "electrons": "27 σ, 28 π, 8 δ", "spin": 1, "S²": 0.76, "highest_filled_level_eV": -7.07, "dipole_D": 0.06, "starts_tried": 6}, {"distance_Å": 0.9, "screening": 0.0108, "electrons": "27 σ, 28 π, 8 δ", "spin": 1, "S²": 0.76, "highest_filled_level_eV": -6.88, "dipole_D": -0.11, "next_configuration_eV": 0.66, "starts_tried": 6}, {"distance_Å": 1.0, "screening": 0.00715, "electrons": "27 σ, 28 π, 8 δ", "spin": 1, "S²": 0.76, "highest_filled_level_eV": -6.48, "dipole_D": -0.2, "next_configuration_eV": 0.01, "starts_tried": 6}, {"distance_Å": 1.1, "screening": 0.00483, "electrons": "28 σ, 27 π, 8 δ", "spin": 1, "S²": 0.76, "highest_filled_level_eV": -6.41, "dipole_D": -0.04, "next_configuration_eV": 0.51, "starts_tried": 6}, {"distance_Å": 1.2, "screening": 0.0033, "electrons": "28 σ, 27 π, 8 δ", "spin": 1, "S²": 0.76, "highest_filled_level_eV": -6.11, "dipole_D": -0.21, "next_configuration_eV": 0.97, "starts_tried": 6}, {"distance_Å": 1.3, "screening": 0.00225, "electrons": "28 σ, 27 π, 8 δ", "spin": 1, "S²": 0.76, "highest_filled_level_eV": -5.85, "dipole_D": -0.38, "starts_tried": 9}, {"distance_Å": 1.4, "screening": 0.0015, "electrons": "28 σ, 27 π, 8 δ", "spin": 1, "S²": 0.76, "highest_filled_level_eV": -5.62, "dipole_D": -0.53, "starts_tried": 10}, {"distance_Å": 1.5, "screening": 0.00097, "electrons": "28 σ, 27 π, 8 δ", "spin": 1, "S²": 0.76, "highest_filled_level_eV": -5.41, "dipole_D": -0.67, "starts_tried": 10}, {"distance_Å": 1.6, "screening": 0.000583, "electrons": "28 σ, 27 π, 8 δ", "spin": 1, "S²": 0.76, "highest_filled_level_eV": -5.21, "dipole_D": -0.8, "starts_tried": 10}, {"distance_Å": 1.8, "screening": 0.000102, "electrons": "28 σ, 27 π, 8 δ", "spin": 1, "S²": 0.76, "highest_filled_level_eV": -4.87, "dipole_D": -1.0, "spin_in_other_methods": {"Hartree–Fock": 3}, "next_configuration_eV": 0.22, "starts_tried": 14}, {"distance_Å": 2.0, "screening": -0.000186, "electrons": "29 σ, 26 π, 8 δ", "spin": 3, "S²": 3.75, "highest_filled_level_eV": -4.82, "dipole_D": -0.36, "next_configuration_eV": 0.4, "starts_tried": 13}, {"distance_Å": 2.2, "screening": -0.000352, "electrons": "29 σ, 26 π, 8 δ", "spin": 3, "S²": 3.75, "highest_filled_level_eV": -4.98, "dipole_D": -0.62, "next_configuration_eV": 0.85, "starts_tried": 14}]}, "convergence_with_the_basis": [{"distance_Å": 0.4, "r²SCAN_eV": {"double_zeta": 3062.5, "triple_zeta": 3006.8, "quadruple_zeta": 3001.7}, "triple_over_quadruple_in_%": 0.2}, {"distance_Å": 0.8, "r²SCAN_eV": {"double_zeta": 297.9, "triple_zeta": 295.9, "quadruple_zeta": 295.6}, "triple_over_quadruple_in_%": 0.1}, {"distance_Å": 1.3, "r²SCAN_eV": {"double_zeta": 24.8, "triple_zeta": 24.68, "quadruple_zeta": 24.56}, "triple_over_quadruple_in_%": 0.5}, {"distance_Å": 1.6, "r²SCAN_eV": {"double_zeta": 5.274, "triple_zeta": 5.203, "quadruple_zeta": 5.165}, "triple_over_quadruple_in_%": 0.7}], "against_VASP": {"about": "How close VASP's PAW files can come. These are other runs than those above: r²SCAN without spin and with Fermi smearing of 0.3 eV, for the pair and its atoms, so that both codes treat spin and occupations alike. The values are free energies. VASP had its PBE-made files, a cubic box of 11 Å and the stated cutoff. Its error is against PySCF with all electrons, and includes those of its frozen cores, its overlapping spheres, its cutoff and its box, and that of PySCF's basis. The box's reached 3.5% in tests with Cs, at 3 eV. VASP's error is given as a percentage only where the all-electron repulsion is over 3 eV. A null is a run that didn't converge or finish, as VASP's may not where its spheres overlap far.", "values": [{"distance_Å": 0.9, "all_electrons_eV": 171.0, "VASP_eV": {"Ga and Ge at 400 eV": 74.44, "Ga_d and Ge_d at 400 eV": 142.7, "Ga_sv_GW and Ge_sv_GW at 900 eV": 270.6}, "error_in_%": {"Ga and Ge at 400 eV": -56.5, "Ga_d and Ge_d at 400 eV": -16.6, "Ga_sv_GW and Ge_sv_GW at 900 eV": 58.2}}, {"distance_Å": 1.0, "all_electrons_eV": 101.9, "VASP_eV": {"Ga and Ge at 400 eV": 56.63, "Ga_d and Ge_d at 400 eV": 82.43, "Ga_sv_GW and Ge_sv_GW at 900 eV": 143.2}, "error_in_%": {"Ga and Ge at 400 eV": -44.4, "Ga_d and Ge_d at 400 eV": -19.1, "Ga_sv_GW and Ge_sv_GW at 900 eV": 40.6}}, {"distance_Å": 1.1, "all_electrons_eV": 62.53, "VASP_eV": {"Ga and Ge at 400 eV": 42.25, "Ga_d and Ge_d at 400 eV": 50.28, "Ga_sv_GW and Ge_sv_GW at 900 eV": 77.56}, "error_in_%": {"Ga and Ge at 400 eV": -32.4, "Ga_d and Ge_d at 400 eV": -19.6, "Ga_sv_GW and Ge_sv_GW at 900 eV": 24.0}}, {"distance_Å": 1.2, "all_electrons_eV": 39.12, "VASP_eV": {"Ga and Ge at 400 eV": 30.66, "Ga_d and Ge_d at 400 eV": 32.46, "Ga_sv_GW and Ge_sv_GW at 900 eV": 43.72}, "error_in_%": {"Ga and Ge at 400 eV": -21.6, "Ga_d and Ge_d at 400 eV": -17.0, "Ga_sv_GW and Ge_sv_GW at 900 eV": 11.8}}, {"distance_Å": 1.3, "all_electrons_eV": 24.57, "VASP_eV": {"Ga and Ge at 400 eV": 21.46, "Ga_d and Ge_d at 400 eV": 21.67, "Ga_sv_GW and Ge_sv_GW at 900 eV": 25.52}, "error_in_%": {"Ga and Ge at 400 eV": -12.7, "Ga_d and Ge_d at 400 eV": -11.8, "Ga_sv_GW and Ge_sv_GW at 900 eV": 3.8}}, {"distance_Å": 1.4, "all_electrons_eV": 15.24, "VASP_eV": {"Ga and Ge at 400 eV": 14.32, "Ga_d and Ge_d at 400 eV": 14.43, "Ga_sv_GW and Ge_sv_GW at 900 eV": 15.19}, "error_in_%": {"Ga and Ge at 400 eV": -6.0, "Ga_d and Ge_d at 400 eV": -5.3, "Ga_sv_GW and Ge_sv_GW at 900 eV": -0.3}}, {"distance_Å": 1.5, "all_electrons_eV": 9.132, "VASP_eV": {"Ga and Ge at 400 eV": 8.969, "Ga_d and Ge_d at 400 eV": 9.256, "Ga_sv_GW and Ge_sv_GW at 900 eV": 9.015}, "error_in_%": {"Ga and Ge at 400 eV": -1.8, "Ga_d and Ge_d at 400 eV": 1.4, "Ga_sv_GW and Ge_sv_GW at 900 eV": -1.3}}, {"distance_Å": 1.6, "all_electrons_eV": 5.095, "VASP_eV": {"Ga and Ge at 400 eV": 5.114, "Ga_d and Ge_d at 400 eV": 5.468, "Ga_sv_GW and Ge_sv_GW at 900 eV": 5.081}, "error_in_%": {"Ga and Ge at 400 eV": 0.4, "Ga_d and Ge_d at 400 eV": 7.3, "Ga_sv_GW and Ge_sv_GW at 900 eV": -0.3}}, {"distance_Å": 1.8, "all_electrons_eV": 0.67, "VASP_eV": {"Ga and Ge at 400 eV": 0.679, "Ga_d and Ge_d at 400 eV": 0.822, "Ga_sv_GW and Ge_sv_GW at 900 eV": 0.689}}, {"distance_Å": 2.0, "all_electrons_eV": -1.218, "VASP_eV": {"Ga and Ge at 400 eV": -1.214, "Ga_d and Ge_d at 400 eV": -1.208, "Ga_sv_GW and Ge_sv_GW at 900 eV": -1.211}}, {"distance_Å": 2.2, "all_electrons_eV": -1.957, "VASP_eV": {"Ga and Ge at 400 eV": -1.952, "Ga_d and Ge_d at 400 eV": -1.958, "Ga_sv_GW and Ge_sv_GW at 900 eV": -1.955}}]}, "run_times": ["a free atom's levels in PySCF, in r²SCAN and then Hartree–Fock, to choose its frozen core, 2 runs (1 atoms): 3 s each on 16 vCPUs (AMD EPYC).", "all-electron runs of a free atom in PySCF: a search of its configurations in r²SCAN, and then LDA, PBE0, ωB97M-V, Hartree–Fock, MP2 and CCSD(T), 2 runs (1 atoms): 18 to 23 s each on 16 vCPUs (AMD EPYC).", "all-electron runs of the pair at each distance in PySCF: a search of its configurations in r²SCAN, and then LDA, PBE0, ωB97M-V, Hartree–Fock, MP2 and CCSD(T) (2 atoms): 2,273 s on 32 vCPUs (Intel Xeon).", "a search of the pair's configurations, in all-electron Hartree–Fock in PySCF (2 atoms): 601 s on 16 vCPUs (AMD EPYC).", "all-electron r²SCAN single points without spin in PySCF, of the pair and its atoms (2 atoms): 50 s on 16 vCPUs (AMD EPYC)."]}